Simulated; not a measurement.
{"formula": "Al4Sb3As", "space_group": "P-43m", "property": "phonon spectrum", "method": {"name": "harmonic phonons by finite displacements in r²SCAN+rVV10", "program": "The DFT code for the forces and phonopy 4.13 for the interpolation, with our own scripts for the force constants and sums", "known_error": "In our tests of r²SCAN on insulators without moments, the highest optical frequency at Γ, without any longitudinal shift, was typically 1.3% from the measured one (91 crystals) and the entropy at 298 K 1.2% (62), with nine in ten within about 6 and 4%, but one soft polar mode was 30% too low."}, "notes": ["The force constants are from frozen waves at 6 distinct wavevectors, on a superlattice that is at least 20 Å across.", "The LO–TO splitting is from Born charges and ε∞ found by perturbation theory with r²SCAN.", "The sums over the modes are given whether or not the crystal survives to each temperature, and leave out anharmonicity and thermal expansion.", "An instability between the calculated wavevectors could be missed, as could a weak one to a uniform strain.", "The Debye temperature is that of a Debye spectrum with the same mean frequency, and can lie far from the usual one, which rests on the sound waves.", "The dispersion's lines are in the reciprocal axes of the conventional cell, and run from Γ up to the wave that doubles the primitive cell. A point with * is interpolated, which is least sure for the lowest branches, and can make a real mode imaginary. At ζ = 0 the longitudinal modes have their shift for that direction.", "The values leave out spin–orbit coupling.", "The remaining notes are on the crystal's structure and ground state.", "Without spin–orbit coupling, a narrow gap in r²SCAN+rVV10 of a compound of Sb, Te, Hg or Tl can be too wide as well as too narrow.", "With spin–orbit coupling a gap in r²SCAN+rVV10 is usually too narrow, so it needn't be nearer the real one than the gap without."], "structure": {"cell": {"a": 6.035}, "sites": [["Al", "4e", 0.2402, 0.2402, 0.2402], ["Sb", "3c", 0, 0.5, 0.5], ["As", "1a", 0, 0, 0]], "relaxed_in": "r²SCAN+rVV10", "starting_structure": "an ordered model of a disordered alloy, made by putting other elements into a structure from the Materials Project or the Crystallography Open Database and relaxing it with the learned potential PET-OMat"}, "values": {"has_imaginary_modes": false, "highest_frequency_cm-1": 360, "optical_frequencies_at_gamma_cm-1": [73, 73, 73, 79, 79, 79, 172, 172, 172, 298, 298, 298, 301, 301, 301, 326, 326, 326, 349, 360, 360], "frequencies_at_zone_boundary_cm-1": {"R": [54, 54, 54, 54, 54, 61, 61, 61, 152, 173, 173, 173, 314, 314, 314, 315, 315, 315, 317, 317, 334, 339, 339, 339], "X": [62, 62, 69, 69, 100, 101, 101, 101, 114, 135, 157, 157, 301, 301, 305, 305, 307, 309, 309, 309, 312, 314, 350, 354], "M": [64, 66, 72, 72, 94, 99, 99, 104, 130, 146, 149, 149, 305, 307, 307, 309, 309, 310, 311, 311, 324, 324, 325, 327]}, "dispersion_cm-1": {"(ζ, 0, 0)": {"ζ = 0": [0, 0, 0, 73, 73, 73, 79, 79, 79, 172, 172, 172, 298, 298, 298, 301, 301, 301, 326, 326, 349, 350, 360, 360], "ζ = 1/8*": [22, 22, 32, 74, 74, 77, 81, 81, 83, 169, 170, 170, 298, 299, 299, 302, 302, 302, 324, 324, 344, 349, 354, 357], "ζ = 1/4*": [41, 41, 63, 74, 74, 87, 89, 89, 94, 160, 165, 165, 299, 300, 300, 302, 302, 303, 320, 320, 333, 341, 348, 353], "ζ = 3/8*": [55, 55, 72, 72, 90, 96, 97, 97, 105, 146, 160, 160, 301, 301, 302, 302, 302, 306, 314, 314, 319, 325, 349, 353], "ζ = 1/2": [62, 62, 69, 69, 100, 101, 101, 101, 114, 135, 157, 157, 301, 301, 305, 305, 307, 309, 309, 309, 312, 314, 350, 354]}, "(ζ, ζ, 0)": {"ζ = 0": [0, 0, 0, 73, 73, 73, 79, 79, 79, 172, 172, 172, 298, 298, 298, 301, 301, 301, 326, 326, 349, 350, 360, 360], "ζ = 1/8*": [23, 32, 48, 75, 76, 79, 81, 82, 91, 167, 168, 169, 299, 299, 299, 302, 302, 302, 323, 324, 341, 347, 351, 353], "ζ = 1/4": [43, 59, 76, 82, 84, 88, 88, 92, 109, 153, 157, 162, 299, 301, 301, 302, 304, 306, 316, 320, 329, 336, 338, 343], "ζ = 3/8*": [58, 74, 75, 78, 85, 96, 96, 107, 121, 144, 150, 156, 301, 302, 303, 305, 311, 312, 313, 314, 323, 326, 327, 336], "ζ = 1/2": [64, 66, 72, 72, 94, 99, 99, 104, 130, 146, 149, 149, 305, 307, 307, 309, 309, 310, 311, 311, 324, 324, 325, 327]}, "(ζ, ζ, ζ)": {"ζ = 0": [0, 0, 0, 73, 73, 73, 79, 79, 79, 172, 172, 172, 298, 298, 298, 301, 301, 301, 326, 326, 349, 350, 360, 360], "ζ = 1/8*": [30, 30, 61, 73, 77, 77, 88, 88, 93, 165, 167, 167, 299, 299, 299, 301, 303, 303, 323, 323, 339, 345, 348, 348], "ζ = 1/4*": [48, 48, 71, 75, 75, 98, 98, 103, 120, 149, 159, 159, 303, 303, 303, 304, 307, 307, 319, 319, 327, 333, 333, 338], "ζ = 3/8*": [54, 54, 62, 66, 66, 75, 75, 84, 144, 162, 167, 167, 310, 311, 311, 314, 315, 315, 316, 316, 327, 331, 331, 337], "ζ = 1/2": [54, 54, 54, 54, 54, 61, 61, 61, 152, 173, 173, 173, 314, 314, 314, 315, 315, 315, 317, 317, 334, 339, 339, 339]}}, "density_of_states": {"bin_width_cm-1": 20, "percent_of_modes": [0, 1, 5, 14, 11, 5, 2, 9, 4, 0, 0, 0, 0, 0, 2, 32, 12, 4]}, "mean_frequency_cm-1": 208, "mean_frequency_by_element_cm-1": {"Al": 283, "Sb": 123, "As": 163}, "debye_temperature_of_the_mean_frequency_K": 400, "widest_gap_cm-1": 125, "branch_groups": [{"branches": 12, "range_cm-1": [0, 173], "kinetic_energy_percent": {"Sb": 65, "As": 20, "Al": 15}}, {"branches": 12, "range_cm-1": [298, 360], "kinetic_energy_percent": {"Al": 85}}], "zero_point_energy_meV_per_atom": 38.7, "vibrational_free_energy_meV_per_atom": {"50 K": 38, "100 K": 34, "200 K": 17, "298 K": -10, "600 K": -136, "1000 K": -360}, "vibrational_entropy_J_per_K_mol_atoms": {"50 K": 3.9, "100 K": 10.7, "200 K": 22.4, "298 K": 30.9, "600 K": 47.4, "1000 K": 59.9}, "isochoric_heat_capacity_J_per_K_mol_atoms": {"50 K": 6.9, "100 K": 13.2, "200 K": 20.1, "298 K": 22.5, "600 K": 24.3, "1000 K": 24.7}, "isochoric_specific_heat_at_298_K_J_per_g_K": 0.328, "mean_on_site_force_constant_N_per_m": {"Al": 138, "Sb": 155, "As": 149}, "rms_displacement_along_one_axis_at_298_K_Å": {"Al": 0.1, "Sb": 0.094, "As": 0.092}, "rms_displacement_along_one_axis_at_0_K_Å": {"Al": 0.053, "Sb": 0.039, "As": 0.043}}, "ground_state": {"method": "r²SCAN+rVV10", "program": "dft", "energy_above_hull_meV_per_atom": 25, "magnetic_order": "none"}, "notes_on_the_results": {"notes": ["The optical frequencies at Γ are without the shift of the longitudinal modes, which takes none above the highest.", "The zone's boundary is listed only where a wave doubles the cell. The softest mode there has 84% of its kinetic energy on Sb and 16% on Al. Sb moves furthest."]}, "run_times": {"this_property": ["r²SCAN+rVV10 single point (8 atoms, 128 k-points): 7 s on 4 vCPUs (AMD EPYC).", "r²SCAN+rVV10 single point, 28 runs: from 6 s (8 atoms, 128 k-points) to 30 s (32 atoms, 32 k-points) on 16 vCPUs (AMD EPYC), summing to 8.0 min.", "r²SCAN DFPT permittivity and Born charges with their ground state (8 atoms, 5×5×5 k-mesh, further k-points of its own for the field's response): 13 s on 16 vCPUs (AMD EPYC).", "phonopy, phonon spectrum and thermal properties from given force constants (8 atoms): 2 s on 4 vCPUs (AMD EPYC).", "phonopy, phonon density of states from given force constants (8 atoms): 2 s on 4 vCPUs (Intel Xeon).", "phonopy, phonon dispersion from given force constants (8 atoms): 1 s on 4 vCPUs (Intel Xeon).", "Together these used 2.2 vCPU-hours."]}}